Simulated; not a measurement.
{"formula": "EuRh3Ge7", "space_group": "R-3c", "property": "Mössbauer parameters", "of": {"nucleus": "151Eu"}, "method": {"name": "r²SCAN", "program": "dft", "known_error": "In our tests its isomer shifts missed 26 measured ones by 1.3 mm/s on average, of a range of 14."}, "notes": ["The parameters are for atoms at rest. Velocities are for the γ ray of 21.54 keV. The coupling is eQVzz, for the ground level's tabulated quadrupole moment Q of +903 mb (Stone, IAEA, INDC(NDS)-0833, 2021).", "The isomer shift is against EuF₃, from the density at the nucleus by a straight line that is fitted to the measured shifts of 26 sites. It spreads the shifts of Eu(II) about half as widely again as they are measured. For Eu(III) it has held only in oxides and a fluoride. Beside Cl and Br, r²SCAN left that ion partly divalent, and its shift 4 mm/s too low. We haven't compared this nucleus's calculated couplings with measured ones.", "Spin–orbit coupling is left out, which can move the gradients at and beside Eu. In our tests it moved some heavy elements' by next to nothing, and Bi's in Bi₂Se₃ by over half.", "The gradients are those of the magnetic state, whose order, uneven filling of the orbitals or slight distortion can give a site a gradient or an asymmetry that the structure's symmetry forbids.", "In a metal, Eu that is really trivalent or of intermediate valence can come out too nearly divalent, with a shift that is several mm/s too low.", "The remaining notes are on the crystal's structure and ground state.", "r²SCAN puts Eu's filled 4f levels too high, which narrows the gap of a compound of divalent Eu or closes it, and its volume can be 5% too small. It also binds trivalent Eu too weakly, by about 0.6 eV for each Eu atom beyond its usual error, in our test against measurement.", "r²SCAN can choose the wrong magnetic order in a metal."], "values": {"sites": {"Eu": {"isomer_shift_mm_per_s": -8.0, "quadrupole_coupling_mm_per_s": 3.63, "Vzz_1e21_V_per_m2": 2.89, "asymmetry": 0, "Vzz_axis": "along c"}}}, "structure": {"cell": {"a": 7.918, "c": 20.688}, "sites": [["Eu", "6b", 0, 0, 0], ["Rh", "18e", 0.3161, 0, 0.25], ["Ge", "6a", 0, 0, 0.25], ["Ge", "36f", 0.0134, 0.2084, 0.1359]], "relaxed_in": "r²SCAN", "starting_structure": "a calculated one from the Materials Project"}, "ground_state": {"method": "r²SCAN", "program": "dft", "energy_above_hull_meV_per_atom": 25, "magnetic_order": "antiferromagnetic"}, "notes_on_the_results": {"notes": ["No hyperfine field is given, since in our tests at Eu and Gd its contact part was 3 to 8 times the whole measured field."]}, "run_times": {"this_property": ["r²SCAN single point with electric field gradients, 2 runs (22 atoms, spin-polarised): 2.7 min (320 k-points) and 6.5 min (8×8×8 k-mesh) on 16 vCPUs (AMD EPYC)."]}}